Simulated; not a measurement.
{"material": "amorphous SiO₂/largely crystalline HfO₂ with an oxide layer of 75% P and 25% Al", "family": "dipole layers between amorphous silica and largely crystalline hafnia", "design": {"dopant": "P", "codopant": "Al", "share": 25}, "added_cations_1e14_per_cm2": {"Al": 1.81, "P": 5.44}, "method": "Learned potentials made this structure. NEP89 quenched the two films, and PET-MAD relaxed them, and then, with every mass set to 25 u, melted the middle of the stack at 5000 K, held it at 3200 K for 4.5 ps, cooled it to 1400 K in 9 ps and then to 100 K, and relaxed it. r²SCAN at 500 eV (PAW, Γ point, dipole correction) then relaxed it for up to 12 steps, towards 0.12 eV/Å. Atoms tagged 0 stayed where the potentials put them, and those tagged 2 moved as one body. The undoped stacks' and crystalline oxides' values were calculated beforehand in the DFT code, with the same PAW files. A threshold shift is the vacuum step of a blank, which is the same stack with a layer of HfO₂, less this stack's. In trials with P alone, no chain of bonds joined the silica to the hafnia in 3 of 16 cells. The shift of such a cell is that of two separate faces with the oxide between them, and not of a bonded gate stack.", "check_against_measurements": "This method missed its check: for six elements, differences between mean shifts were 0.32 V off, where 0.25 was allowed and predicting no change gives 0.44. That supports a large change's direction, and not its size. The other quantities are unchecked. Measured with Al alone, in other stacks: +40 mV for each 10¹⁴/cm² (Suarez-Segovia et al., IEEE Electron Device Letters), and +0.12 V for 0.56 nm of its oxide (Zheng et al., IEEE Transactions on Electron Devices, 2022). No measured shift was compared for P.", "limits": "There is no silicon channel, gate metal or fixed charge, and the layer was put at the interface by hand. The potentials have no explicit long-range electrostatics. PET-MAD's energies favour large dipoles more than r²SCAN's do, so it probably exaggerates differences between layers. The slab's free faces can set its gap. The melt's height is fixed by an assumed volume for each oxide, which the added thickness mostly repeats.", "note": "This is one small glass. Its step scatters from glass to glass by 0.6 to 1.2 V, depending on the layer, so only the mean of many is a prediction. A state's shares are as the DFT code divides it among the atoms, and another division would give other shares.", "zero_of_the_shifts": "The blank only adds HfO₂ to HfO₂, which should shift nothing, yet its vacuum step lies 0.26 ± 0.05 V from that of the stack with no layer, for an unknown cause. So the zero of these shifts is unsure by about that much, and those from the blank were mostly more negative than the measured ones.", "threshold_shift_of_all_cells_V": {"mean": -0.291, "standard_error": 0.093, "cells": 126, "mean_from_the_stack_with_no_layer": -0.027}, "r2SCAN": {"vacuum_step_hafnia_less_silica_eV": -2.115, "slab_gap_eV": 3.857, "highest_filled_state_shares": {"Si": 0.0, "O": 0.94, "Hf": 0.01, "P": 0.05, "Al": 0.0}, "lowest_empty_state_shares": {"Si": 0.0, "O": 0.4, "Hf": 0.59, "P": 0.0, "Al": 0.0}, "threshold_shift_V": 0.422, "largest_force_left_eV_per_angstrom": 0.083, "dopants": {"Al": {"effective_coordination_number": 4.27, "oxygen_bond_angstrom": 1.791, "share_of_its_oxygens_on_Si": 0.11, "share_of_its_oxygens_on_Hf": 0.33}, "P": {"effective_coordination_number": 3.84, "oxygen_bond_angstrom": 1.534, "share_of_its_oxygens_on_Si": 0.14, "share_of_its_oxygens_on_Hf": 0.38}}, "Si_O_Si_bridges": 46, "oxygens_on_one_Si": 4, "O_O_bonds": 0}, "structure_from_the_learned_potentials": {"cell_angstrom": [10.5, 10.5, 30.0], "elements": "Si O O O O O Si O O O O O Si Si O Si O O O Si O O O Si O Si Si Si O O Si Si O Si Si Si O O O Si Si O Si O O Si O O O O O Si O Si O O O O Si O Si O Si O O O O O O O O O O O O O O O Hf Hf O O O O O Hf Hf Hf Hf O O O O O O O Hf O Hf Hf O Hf O Hf Hf O O O O O Hf O O O O O O Hf O O O Hf O O Hf Hf O Hf O O Hf O Hf Hf O Hf O O O O O O Hf Hf O P O O O O O O O O O O P O P P O Al O P O P O O O Al", "tags": "11011111001111111000010010000111011000100000100000101010101000101110011111122212122121211121221121222221222111211212211212111112221221221112221111111111111111111111111111", "positions_angstrom": [[10.401, 2.303, 11.6], [1.187, 5.928, 12.589], [5.498, 1.942, 7.818], [8.092, 5.235, 17.459], [8.907, 1.888, 12.127], [3.556, 8.016, 9.905], [2.563, 6.831, 9.43], [2.445, 2.014, 17.186], [8.62, 5.064, 6.718], [3.021, 6.167, 8.024], [3.716, 1.384, 12.485], [7.652, 3.838, 10.957], [4.894, 8.732, 10.46], [7.476, 2.678, 12.059], [3.963, 6.077, 12.66], [8.57, 3.96, 14.448], [6.392, 6.016, 11.441], [2.45, 4.68, 5.815], [6.457, 4.384, 8.047], [3.416, 8.642, 6.279], [3.221, 0.674, 7.458], [8.134, 5.854, 9.327], [1.993, 8.897, 7.075], [6.089, 3.212, 6.996], [9.919, 4.341, 13.684], [8.752, 9.887, 7.34], [2.376, 6.126, 6.51], [6.188, 8.374, 7.83], [5.011, 3.895, 5.992], [3.953, 2.017, 9.957], [2.646, 5.373, 12.088], [4.693, 1.276, 11.21], [9.232, 0.253, 6.041], [7.787, 5.456, 10.856], [10.319, 5.121, 12.317], [0.744, 7.982, 7.602], [3.233, 3.182, 7.811], [9.786, 8.64, 7.513], [1.105, 7.522, 9.136], [7.53, 5.58, 7.834], [8.826, 3.444, 6.619], [0.48, 1.343, 7.658], [0.002, 1.269, 6.099], [3.533, 9.895, 5.249], [2.589, 5.616, 10.486], [3.462, 3.5, 6.211], [7.404, 2.807, 6.148], [4.726, 8.61, 7.212], [8.807, 0.345, 8.66], [3.287, 2.171, 5.305], [9.814, 6.608, 16.304], [3.953, 1.818, 8.36], [1.067, 1.829, 12.642], [2.821, 0.724, 5.852], [2.765, 3.817, 12.526], [9.991, 2.781, 5.692], [6.166, 1.814, 11.666], [9.069, 2.975, 8.161], [5.434, 6.769, 12.533], [6.768, 6.92, 7.412], [9.789, 1.638, 8.718], [0.836, 6.633, 6.671], [2.556, 2.322, 13.084], [7.237, 9.408, 7.166], [4.773, 10.314, 10.586], [0.027, 1.646, 10.14], [0.081, 3.889, 11.292], [3.229, 7.18, 5.598], [1.272, 0.677, 5.338], [9.05, 5.967, 11.773], [0.878, 5.445, 20.764], [6.116, 8.462, 9.43], [2.784, 2.34, 14.732], [8.888, 5.424, 21.084], [0.889, 1.824, 20.845], [10.027, 5.369, 24.702], [1.97, 5.375, 24.741], [7.538, 3.627, 22.933], [2.276, 1.93, 19.358], [0.822, 0.119, 24.322], [9.008, 10.288, 18.983], [10.064, 3.618, 22.745], [1.971, 8.868, 24.741], [6.148, 8.859, 21.035], [4.771, 5.381, 24.683], [10.326, 0.054, 20.649], [3.402, 8.874, 23.207], [10.16, 3.623, 20.566], [2.334, 5.29, 19.28], [3.667, 8.963, 20.997], [4.773, 1.88, 24.685], [1.001, 3.644, 19.064], [10.064, 7.121, 22.745], [4.812, 7.126, 22.724], [0.948, 8.755, 20.483], [6.154, 2.084, 20.394], [8.655, 5.376, 23.229], [2.959, 9.325, 17.199], [8.654, 1.877, 23.229], [0.822, 7.121, 24.324], [7.54, 7.128, 22.934], [6.062, 0.129, 24.317], [4.771, 8.878, 24.681], [2.556, 9.06, 19.17], [0.823, 3.62, 24.324], [2.284, 0.121, 22.923], [4.811, 3.624, 22.728], [1.06, 0.185, 18.839], [3.458, 3.541, 19.334], [3.594, 5.406, 21.039], [6.064, 3.628, 24.316], [6.112, 5.334, 20.829], [6.483, 10.484, 19.122], [7.211, 5.378, 24.746], [3.626, 0.286, 19.217], [2.286, 3.624, 22.926], [10.027, 8.877, 24.701], [7.512, 8.789, 19.594], [9.098, 2.921, 15.584], [1.973, 1.87, 24.741], [8.794, 7.167, 19.222], [6.064, 7.128, 24.313], [6.282, 7.217, 19.083], [3.374, 7.18, 19.21], [4.897, 7.144, 20.602], [7.552, 5.497, 19.412], [8.901, 1.638, 20.981], [3.403, 1.873, 23.209], [7.214, 1.88, 24.751], [7.536, 0.13, 22.935], [4.927, 3.672, 20.638], [7.211, 8.88, 24.747], [3.402, 5.376, 23.209], [5.049, 0.192, 20.626], [2.283, 7.124, 22.922], [8.654, 8.879, 23.228], [8.926, 8.9, 21.135], [3.675, 1.865, 21.134], [0.138, 8.745, 17.254], [4.81, 0.127, 22.728], [10.031, 1.87, 24.698], [10.062, 0.117, 22.742], [10.247, 7.09, 20.608], [7.766, 1.646, 19.213], [1.716, 7.073, 16.055], [3.472, 2.036, 16.099], [3.267, 5.065, 17.405], [9.374, 0.435, 16.084], [8.405, 3.607, 19.452], [4.274, 0.703, 16.037], [5.224, 8.248, 11.934], [4.561, 3.173, 16.348], [8.068, 5.377, 15.053], [0.828, 6.688, 18.423], [9.769, 1.916, 17.87], [5.61, 4.401, 18.362], [8.878, 1.793, 16.611], [7.37, 3.339, 13.563], [0.617, 7.31, 16.978], [8.324, 6.201, 16.342], [2.794, 9.678, 14.657], [10.244, 10.424, 17.619], [7.411, 7.412, 16.31], [3.629, 9.601, 15.853], [6.092, 6.902, 13.947], [4.685, 4.623, 17.14], [4.908, 8.733, 15.833], [5.324, 5.6, 16.174], [7.445, 1.84, 17.132], [5.764, 7.23, 15.58]]}, "structure_after_r2SCAN": {"cell_angstrom": [10.5, 10.5, 30.0], "elements": "Si O O O O O Si O O O O O Si Si O Si O O O Si O O O Si O Si Si Si O O Si Si O Si Si Si O O O Si Si O Si O O Si O O O O O Si O Si O O O O Si O Si O Si O O O O O O O O O O O O O O O Hf Hf O O O O O Hf Hf Hf Hf O O O O O O O Hf O Hf Hf O Hf O Hf Hf O O O O O Hf O O O O O O Hf O O O Hf O O Hf Hf O Hf O O Hf O Hf Hf O Hf O O O O O O Hf Hf O P O O O O O O O O O O P O P P O Al O P O P O O O Al", "tags": "11011111001111111000010010000111011000100000100000101010101000101110011111122212122121211121221121222221222111211212211212111112221221221112221111111111111111111111111111", "positions_angstrom": [[10.284, 2.211, 11.639], [1.036, 5.835, 12.696], [5.498, 1.942, 7.818], [7.589, 5.105, 17.548], [8.782, 1.775, 12.118], [3.562, 7.832, 9.98], [2.496, 6.75, 9.444], [1.918, 1.928, 17.208], [8.62, 5.064, 6.718], [3.021, 6.167, 8.024], [3.624, 1.364, 12.522], [7.576, 3.736, 10.886], [4.854, 8.649, 10.484], [7.364, 2.578, 11.986], [3.79, 6.04, 12.544], [8.259, 3.879, 14.48], [6.284, 5.856, 11.524], [2.45, 4.68, 5.815], [6.457, 4.384, 8.047], [3.416, 8.642, 6.279], [3.221, 0.674, 7.458], [8.061, 5.838, 9.37], [1.993, 8.897, 7.075], [6.089, 3.212, 6.996], [9.665, 4.337, 13.864], [8.752, 9.887, 7.34], [2.376, 6.126, 6.51], [6.188, 8.374, 7.83], [5.011, 3.895, 5.992], [3.913, 1.962, 9.959], [2.458, 5.291, 12.079], [4.574, 1.189, 11.226], [9.232, 0.253, 6.041], [7.685, 5.366, 10.875], [10.145, 5.049, 12.473], [0.744, 7.982, 7.602], [3.233, 3.182, 7.811], [9.786, 8.64, 7.513], [1.087, 7.521, 9.134], [7.53, 5.58, 7.834], [8.826, 3.444, 6.619], [0.48, 1.343, 7.658], [0.002, 1.269, 6.099], [3.533, 9.895, 5.249], [2.335, 5.515, 10.474], [3.462, 3.5, 6.211], [7.404, 2.807, 6.148], [4.726, 8.61, 7.212], [8.807, 0.345, 8.66], [3.287, 2.171, 5.305], [9.285, 6.51, 16.351], [3.953, 1.818, 8.36], [0.946, 1.706, 12.66], [2.821, 0.724, 5.852], [2.614, 3.748, 12.568], [9.991, 2.781, 5.692], [6.076, 1.683, 11.614], [9.069, 2.975, 8.161], [5.29, 6.669, 12.54], [6.768, 6.92, 7.412], [9.789, 1.638, 8.718], [0.836, 6.633, 6.671], [2.411, 2.244, 13.107], [7.237, 9.408, 7.166], [4.55, 10.204, 10.659], [-0.008, 1.658, 10.152], [-0.072, 3.811, 11.472], [3.229, 7.18, 5.598], [1.272, 0.677, 5.338], [8.901, 5.874, 11.853], [0.212, 5.33, 20.834], [6.079, 8.497, 9.43], [2.508, 2.223, 14.766], [8.212, 5.32, 21.154], [0.215, 1.723, 20.898], [9.328, 5.262, 24.771], [1.271, 5.268, 24.81], [6.839, 3.52, 23.002], [1.625, 1.834, 19.411], [0.123, 0.012, 24.391], [8.354, 10.169, 19.04], [9.365, 3.511, 22.814], [1.272, 8.761, 24.81], [5.462, 8.756, 21.098], [4.072, 5.274, 24.752], [9.652, -0.052, 20.719], [2.703, 8.766, 23.276], [9.509, 3.524, 20.628], [1.694, 5.175, 19.34], [2.977, 8.865, 21.063], [4.074, 1.773, 24.754], [0.36, 3.541, 19.126], [9.365, 7.014, 22.814], [4.114, 7.018, 22.794], [0.264, 8.647, 20.542], [5.487, 1.986, 20.455], [7.956, 5.269, 23.298], [2.441, 9.22, 17.277], [7.955, 1.77, 23.298], [0.123, 7.014, 24.393], [6.841, 7.021, 23.003], [5.364, 0.022, 24.386], [4.072, 8.771, 24.75], [1.894, 8.958, 19.221], [0.124, 3.513, 24.393], [1.585, 0.014, 22.992], [4.113, 3.517, 22.798], [0.426, 0.084, 18.908], [2.833, 3.434, 19.395], [2.918, 5.294, 21.107], [5.365, 3.52, 24.385], [5.45, 5.24, 20.913], [5.82, 10.392, 19.198], [6.512, 5.271, 24.815], [2.969, 0.183, 19.296], [1.587, 3.517, 22.996], [9.328, 8.77, 24.77], [6.835, 8.687, 19.662], [8.626, 2.777, 15.623], [1.274, 1.763, 24.81], [8.129, 7.066, 19.299], [5.365, 7.021, 24.383], [5.612, 7.112, 19.156], [2.706, 7.074, 19.294], [4.228, 7.04, 20.672], [6.892, 5.391, 19.47], [8.211, 1.506, 21.033], [2.704, 1.766, 23.278], [6.515, 1.773, 24.82], [6.837, 0.023, 23.004], [4.276, 3.574, 20.725], [6.512, 8.773, 24.816], [2.703, 5.269, 23.278], [4.377, 0.101, 20.698], [1.584, 7.016, 22.991], [7.955, 8.772, 23.297], [8.237, 8.802, 21.208], [2.996, 1.764, 21.204], [-0.405, 8.633, 17.381], [4.112, 0.02, 22.797], [9.332, 1.763, 24.767], [9.363, 0.01, 22.811], [9.579, 6.978, 20.684], [7.1, 1.549, 19.261], [1.194, 6.979, 16.202], [3.025, 1.923, 16.198], [2.722, 4.968, 17.491], [8.753, 0.296, 16.158], [7.753, 3.496, 19.533], [3.832, 0.594, 16.224], [5.269, 8.161, 11.94], [4.089, 3.071, 16.498], [7.606, 5.214, 15.129], [0.178, 6.543, 18.51], [9.186, 1.784, 17.935], [5.045, 4.332, 18.47], [8.315, 1.682, 16.663], [7.172, 3.278, 13.46], [0.054, 7.196, 17.073], [7.81, 6.055, 16.414], [2.407, 9.618, 14.736], [9.607, 10.3, 17.7], [6.894, 7.26, 16.41], [3.178, 9.504, 15.969], [5.74, 6.787, 14.039], [4.14, 4.539, 17.228], [4.442, 8.613, 15.976], [4.788, 5.503, 16.256], [6.876, 1.778, 17.163], [5.271, 7.115, 15.637]]}, "run_times": ["melt and quench of 2 cells with the learned potential PET-MAD, 64 runs (170 atoms): 2,314 to 6,516 s each on 4 vCPUs (AMD EPYC, Intel Xeon).", "r²SCAN relaxation, 128 runs (170 atoms): 113 to 1,440 s each on 16 vCPUs (AMD EPYC, Intel Xeon).", "HSE06 single point, 3 runs (170 atoms): 576 to 967 s each on 16 vCPUs (AMD EPYC, Intel Xeon)."]}